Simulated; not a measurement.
{"formula": "Pt12ZnIn3", "space_group": "P4/mmm", "property": "relaxed structure and formation energy", "method": {"name": "r²SCAN", "program": "our DFT code", "known_error": "On alloys and other crystals with few anions or none in our tests, it missed measured formation enthalpies by 0.05 eV per atom and volumes by 1.5% on average. Its competing phases and elements may have used any of our builds. Put on one zero, their energies agreed within 0.13 meV per atom in nine of ten, but about one magnetic run in fifty ended in another state."}, "notes": ["A learned potential took the relaxation's first steps, and DFT finished it. No distortion of lower symmetry was looked for, except any that an order of spins or orbitals brings, so the crystal may be unstable against one.", "The values with spin–orbit coupling rest on a further run, with no atom moved. All the others leave it out. In our tests on six compounds, our DFT code and VASP differed by 0.01 eV per atom on average in the coupling's effect on the formation energy.", "The hull is built from a list of measured and predicted phases of these elements, in the same method. Most of those were relaxed by a learned potential and then loosely by DFT, which in a few left the potential's cell as it was.", "In our tests the cohesive energies of 22 transition metals missed by 0.4 eV per atom on average, and a compound carries its elements' errors in proportion.", "The states at the Fermi level are averaged over about 0.1 eV.", "A label such as Pt1 counts that element's sites, in the structure's order.", "The formation energy is relative to fcc Pt, hcp Zn and tetragonal In.", "Our list of phases has no other structure of this formula, so none was compared."], "structure": {"cell": {"a": 3.991, "c": 15.894}, "sites": [["Pt", "1a", 0, 0, 0], ["Pt", "1b", 0, 0, 0.5], ["Pt", "2g", 0, 0, 0.246], ["Pt", "4i", 0, 0.5, 0.118], ["Pt", "4i", 0, 0.5, 0.3728], ["Zn", "1c", 0.5, 0.5, 0], ["In", "1d", 0.5, 0.5, 0.5], ["In", "2h", 0.5, 0.5, 0.2451]], "relaxed_in": "r²SCAN", "before_relaxation": {"source": "a calculated one from the Alexandria database", "space_group": "P4/mmm", "cell": {"a": 4.031, "c": 15.995}, "sites": [["Pt", "1a", 0, 0, 0], ["Pt", "1b", 0, 0, 0.5], ["Pt", "2g", 0, 0, 0.246], ["Pt", "4i", 0, 0.5, 0.1181], ["Pt", "4i", 0, 0.5, 0.3728], ["Zn", "1c", 0.5, 0.5, 0], ["In", "1d", 0.5, 0.5, 0.5], ["In", "2h", 0.5, 0.5, 0.2451]]}}, "values": {"formation_energy_eV_per_atom": -0.412, "energy_above_hull_meV_per_atom": 4, "cohesive_energy_eV_per_atom": 5.21, "band_gap_eV": 0.0, "states_at_fermi_level_per_eV_per_atom": 0.82, "unenhanced_sommerfeld_coefficient_mJ_per_K2_per_mol_of_atoms": 1.92, "density_g_per_cm3": 18.04, "volume_Å3_per_atom": 15.82, "magnetic_order": "none", "formation_energy_with_spin_orbit_eV_per_atom": -0.378, "band_gap_with_spin_orbit_eV": 0.0, "states_at_fermi_level_with_spin_orbit_per_eV_per_atom": 0.8, "dimensions_of_bonding": 3, "is_polar": false, "nearest_neighbours_Å": {"Pt–Pt": 2.74, "Pt–Zn": 2.74, "Pt–In": 2.82}, "neighbours": {"Pt1": "8 Pt at 2.74 Å and 4 Zn at 2.82 Å [cuboctahedron]", "Pt2, Pt3 and Pt5": "4 In at 2.82 to 2.85 Å and 8 Pt at 2.82 to 2.85 Å [cuboctahedron]", "Pt4": "8 Pt (2 at 2.74, 4 at 2.82 and 2 at 2.85 Å), 2 Zn at 2.74 Å and 2 In at 2.84 Å [cuboctahedron]", "Zn": "12 Pt (8 at 2.74 and 4 at 2.82 Å) [cuboctahedron]", "In1 and In2": "12 Pt at 2.82 to 2.85 Å [cuboctahedron]"}, "shortest_distances_of_other_pairs_Å": {"Zn–In": 3.9, "Zn–Zn": 3.99, "In–In": 3.99}, "lowest_mixture_of_other_formulas": [{"formula": "Pt3In", "space_group": "Pm-3m", "share_of_atoms": 0.75, "formation_energy_eV_per_atom": -0.433, "structure_is_from": "the Materials Project"}, {"formula": "Pt3Zn", "space_group": "Pm-3m", "share_of_atoms": 0.25, "formation_energy_eV_per_atom": -0.364, "structure_is_from": "the Materials Project"}], "energy_above_that_mixture_meV_per_atom": 4}, "notes_on_the_results": {"notes": ["The relaxed crystal is itself among the listed phases, one from Alexandria.", "No lower state came from starting with parallel or opposed spins."]}, "run_times": {"relaxation_and_ground_state": ["The learned potential PET-MAD, first guess at the structure, which DFT may not use (16 atoms): 17 s on 4 vCPUs (AMD EPYC).", "Our DFT code, r²SCAN single point, 2 runs (16 atoms): 23 s (243 k-points, light settings) and 54 s (32 k-points, spin-polarised) on 4 vCPUs (Intel Xeon).", "Our DFT code, r²SCAN single point, 13 runs (16 atoms): from 8 s (243 k-points, spin-polarised, light settings) to 35 s (864 k-points) on 16 vCPUs, summing to 3.3 min.", "Our DFT code, r²SCAN relaxation (16 atoms, 196 k-points, 4 steps): 12 s on 16 vCPUs (Intel Xeon).", "Our DFT code, r²SCAN single point with band energies (16 atoms, 196 k-points, bands at 111 k-points): 14 s on 16 vCPUs (AMD EPYC).", "Our DFT code, r²SCAN single point with density of states (16 atoms, 98 k-points, 784-point k-mesh for the density of states): 13 s on 16 vCPUs (Intel Xeon).", "Our DFT code, r²SCAN+SOC single point with density of states (16 atoms, 98 k-points, 784-point k-mesh for the density of states): 54 s on 16 vCPUs (Intel Xeon).", "Together these used 84 vCPU-minutes."]}}